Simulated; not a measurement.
{"formula": "Nb6CrRu", "space_group": "I4/mmm", "property": "optical response and colour of a metal", "method": {"name": "r²SCAN", "program": "dft", "known_error": "In our tests on 21 metals, its reflectance near 633 nm missed the measured one by 4 percentage points in the median, but by 19 to 28 in copper, TiN and AuAl₂, and in an earlier test by 38 in VN."}, "notes": ["The spectrum is that of independent particles, without local fields or spin–orbit coupling. The free electrons' damping isn't calculated, but taken as 0.1 eV. The transitions between bands are smeared by 0.1 eV, and their lifetimes, which would smooth peaks and dips, are left out.", "A reflectance is a flat surface's at normal incidence, and the colour is that of its mirror reflection in daylight. They and ε are means over polarisations. The film is free-standing and has that mean ε, and the sunlight is AM1.5G. The sphere is far smaller than the wavelength, and a value for a range is a mean over photon energy.", "The lowest plasmon is taken as the first energy at which ε₁ rises through zero with an ε₂ under 2, or under 5 if that zero is sharp. The strongest peak of energy loss can lie far higher. Over 8 eV ε₁ often grazes zero, so the plasmon can be many eV wide, and another zero could have counted. Its energy hasn't been tested against measurement.", "The remaining notes are on the crystal's structure and ground state.", "r²SCAN puts the magnetic metals Cr, Fe and Co too low in energy beside many of their compounds, so one that has been made can seem unstable, most of all where that element is among its competing phases."], "structure": {"cell": {"a": 4.524, "c": 12.971}, "sites": [["Nb", "4e", 0, 0, 0.2473], ["Nb", "8g", 0, 0.5, 0.1195], ["Cr", "2a", 0, 0, 0], ["Ru", "2b", 0, 0, 0.5]], "relaxed_in": "r²SCAN", "starting_structure": "a calculated one from the Alexandria database"}, "values": {"unscreened_plasma_energy_of_free_electrons_eV": 6.29, "least_unscreened_plasma_energy_over_polarisations_eV": 4.98, "polarisation_of_plasmon_and_onset": "across c", "lowest_plasmon_eV": 11.32, "interband_onset_eV": null, "reflectance_percent": {"450 nm": 58, "550 nm": 60, "633 nm": 63, "650 nm": 63}, "permittivity_at_633_nm": {"ε1": -5.5, "ε2": 30}, "interband_ε2": {"0.5 eV": 80, "0.75 eV": 55, "1 eV": 53, "1.25 eV": 41, "1.5 eV": 33, "2 eV": 29, "3 eV": 21, "5 eV": 18}, "plasmonic_quality_−ε1/ε2_at_633_nm": 0.19, "colour_CIELAB": {"L*": 82, "a*": 1, "b*": 2, "C*": 3}, "sunlight_absorbed_by_an_opaque_piece_percent": 33, "daylight_through_a_10_nm_film_percent": 16, "width_of_hyperbolic_range_eV": 0.0, "absorption_of_a_small_sphere_in_water_um2_per_um3": {"400 to 700 nm": 11, "700 to 1350 nm": 3.5}, "mean_interband_ε2_from_800_to_2500_nm": 49}, "ground_state": {"method": "r²SCAN", "program": "dft", "energy_above_hull_meV_per_atom": 72, "magnetic_order": "none"}, "notes_on_the_results": {"notes": ["The free electrons' plasma energy is 6.29 eV (6.9 across c and 5.0 along c). The plasmon is given for light polarised across c, where the crystal conducts best. With the transitions between bands, the lowest plasmon lies at 11.32 eV, where that polarisation's ε₁ rises through zero and ε₂, with the free electrons' part, is 1.6.", "For light polarised across c, the ε₂ of the transitions between bands is already over 1 at 0.3 eV, the lowest energy that is looked at, so no onset is given. A clear window, in which it stays under 1 just above the plasmon, is looked for only where the plasmon lies under 5 eV.", "At 633 nm, depending on the polarisation, it reflects 64% across c and 62% along c, a contrast of 2 points.", "The absorption of a small sphere of it in water has no strong, clear peak between 0.5 and 5 eV, but rises to 27 μm² per μm³ by 5 eV. The sphere's plasmon needs ε₁ near −3.5 and a small ε₂.", "From 4.07 eV to 4.25 eV, ε₁ is negative for one polarisation and positive for another. But to count as hyperbolic it has to be larger in size than ε₂ in both, and no such range is 0.05 eV wide. Within that stretch it comes nearest at 4.16 eV, where ε is −1.8 + 16i across c and 0.59 + 18i along c."]}, "run_times": {"this_property": ["r²SCAN single point with independent-particle optics (8 atoms, 512 k-points, 136 bands, k·p interpolation between the k-points): 81 s on 4 vCPUs (AMD EPYC)."]}}